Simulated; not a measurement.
{"formula": "Mg3PdZn", "space_group": "C2/m", "property": "orbital make-up of the electronic states", "method": {"name": "r²SCAN, with Löwdin's projections of the states", "program": "our DFT code", "known_error": "In our tests on 61 crystals, our DFT code and VASP agreed within 0.05 eV on a centre and 1 point on a share nine times in ten, but another choice of orbitals often changes a share by 10 to 60% of itself, and typically moves a centre by 0.1 eV, or by 0.3 for an early metal's d and 0.7 for a metal's p."}, "notes": ["Our DFT code projects the states on free atoms' orbitals, made orthogonal by Löwdin's method, and our own script averages over energy, so counts and shares are approximate.", "A shell's centre is the mean energy of the middle 80% of its filled states, over all its element's atoms, and its marks are the means around their 10% and 90% points. Its count includes its share of the bonds, so a formally empty shell has one too.", "In our tests against measurement (in arXiv:1505.05245 and arXiv:2007.11150), r²SCAN put the d states of Zn and Cd 1.6 to 3.2 eV too high.", "Energies are from the Fermi level, and states are counted down to −12 eV, or −17 for Zn 3d. A shell may have gaps between its marks, so its centre is a mean and needn't be a level. Weight in a distant band can pull a mark far out, and the centre too.", "Densities of states are of both spins, and are converged to about 5%, except beside narrow peaks and in dips. Those at the Fermi level are averaged over about 0.1 eV, so beside a steep edge they take in its tail."], "caution": "Some of these results are doubtful; see the notes after them.", "values": {"filled_shells": {"Pd 4d": {"electrons_per_atom": 9.7, "centre_eV": -3.24, "lower_mark_eV": -4.1, "upper_mark_eV": -2.2}, "Zn 3d": {"electrons_per_atom": 10.0, "centre_eV": -7.65, "lower_mark_eV": -7.9, "upper_mark_eV": -7.5}}, "states_at_the_fermi_level_per_eV_per_atom": 0.27, "mean_states_per_eV_per_atom_in_ranges_from_the_fermi_level": {"−1.5 to 0 eV": 0.35, "−0.3 to 0 eV": 0.3, "0 to 0.3 eV": 0.25, "0 to 1.5 eV": 0.28}, "shares_at_the_fermi_level_percent": {"Pd 4d": 8, "the rest": 91}, "states_at_the_fermi_level_per_eV_per_atom_of_its_element": {"Pd 4d": 0.11, "Zn 3d": 0.004}}, "structure": {"cell": {"a": 13.497, "b": 4.591, "c": 5.696, "beta": 97.9}, "sites": [["Mg", "4i", 0.0117, 0, 0.2531], ["Mg", "4i", 0.2078, 0, 0.651], ["Mg", "4i", 0.3836, 0, 0.0319], ["Pd", "4i", 0.1975, 0, 0.1484], ["Zn", "4i", 0.4054, 0, 0.5289]], "relaxed_in": "r²SCAN", "starting_structure": "a calculated one from the Alexandria database"}, "ground_state": {"method": "r²SCAN", "program": "our DFT code", "energy_above_hull_meV_per_atom": 58, "magnetic_order": "none"}, "notes_on_the_results": {"notes": ["Within 1.5 eV of the Fermi level the density of states, per eV and atom and averaged over about 0.1 eV, is highest (0.43) at −1.20 eV. Within 1.5 eV of the Fermi level it is lowest (0.23) at +0.30 eV.", "The rest of the states lies in shells that aren't named, such as most elements' outer s, or in no orbital, as between the atoms. At the Fermi level it is so large that the named shells are a poor description. Most metals' empty p shells aren't projected on, so their neighbours' counts and shares take in part of that weight."]}, "run_times": {"this_property": ["Our DFT code, r²SCAN single point with density of states (10 atoms, 448 k-points, 2,700-point k-mesh for the density of states): 45 s on 16 vCPUs (AMD EPYC)."]}}